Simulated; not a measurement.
{"formula": "Dy6Co2Ga", "space_group": "Immm", "property": "magnetic ground state among collinear orders", "method": {"name": "r²SCAN", "program": "our DFT code", "known_error": "On metals of V to Ni other than oxides and halides in our tests, it told rightly whether a magnet has a net moment or is an antiferromagnet in 82 of 96, made strong magnets' net moments 14% too large on average, and gave moments to 13 of 22 that have no magnetic order. Its competing phases and elements may have used any of our builds. Put on one zero, their energies agreed within 0.13 meV per atom in nine of ten, but about one magnetic run in fifty ended in another state."}, "notes": ["The moments are spins alone, and a site's is that within a sphere whose radius is about 0.4 of its atom's shortest bond.", "A label such as Dy1 counts that element's sites, in the structure's order.", "Dy is calculated as trivalent, with its 4f electrons held in the core, so their moment and levels are left out. Its PAW file is pslibrary's, regenerated with an added f projector that was set by agreement with VASP.", "r²SCAN puts the magnetic metals Cr, Fe and Co too low in energy beside many of their compounds, so one that has been made can seem unstable, most of all where that element is among its competing phases.", "Plain r²SCAN's moments in the antiferromagnetic metals that we tested were about right where the measured ones are large, but 1 to 2 μB too high where those are about 2 μB or less. Plain r²SCAN also gives moments, small or large, to many metals that have no magnetic order."], "caution": "Some of these results are doubtful; see the notes after them.", "values": {"magnetic_order_without_4f_moments": "antiferromagnetic", "kind_of_order_is_decided_in_this_method": true, "net_moment_without_4f_moments_μB_per_formula_unit": 0.0, "site_moments_without_4f_moments_μB": {"Dy1": [0.1, -0.1], "Dy2": [0.08, -0.08], "Co1": [0.82, -0.82], "Co2": [0.78, -0.78]}, "list_of_orders": [{"order": "the ground state's order (spins opposed in none of the Co2–Co2 pairs at 2.21 Å, none of the Co1–Co2 pairs at 4.08 Å, all at 5.72 Å and none of the Co1–Co1 pairs at 6.44 Å)", "energy_meV_per_magnetic_atom": -9.6}, {"order": "spins opposed in none of the Co2–Co2 pairs at 2.21 Å, none of the Co1–Co2 pairs at 4.08 Å, half at 5.72 Å and all of the Co1–Co1 pairs at 6.44 Å", "energy_meV_per_magnetic_atom": -3.0}, {"order": "spins opposed in none of the Co2–Co2 pairs at 2.21 Å, all of the Co1–Co2 pairs at 4.08 Å, none at 5.72 Å and none of the Co1–Co1 pairs at 6.44 Å (0.6 μB on Co)", "energy_meV_per_magnetic_atom": -2.6}, {"order": "spins opposed in all of the Co2–Co2 pairs at 2.21 Å, all of the Co1–Co2 pairs at 4.08 Å, half at 5.72 Å and all of the Co1–Co1 pairs at 6.44 Å (0.2 to 0.7 μB on Co)", "energy_meV_per_magnetic_atom": -1.4}, {"order": "spins opposed in none of the Co2–Co2 pairs at 2.21 Å, all of the Co1–Co2 pairs at 4.08 Å, all at 5.72 Å and none of the Co1–Co1 pairs at 6.44 Å", "energy_meV_per_magnetic_atom": 0}]}, "structure": {"cell": {"a": 9.192, "b": 9.578, "c": 9.776}, "sites": [["Dy", "8l", 0, 0.3044, 0.2391], ["Dy", "8m", 0.1876, 0, 0.1725], ["Dy", "8n", 0.2799, 0.3207, 0], ["Co", "4g", 0, 0.1632, 0], ["Co", "4i", 0, 0, 0.3875], ["Ga", "2b", 0, 0.5, 0.5], ["Ga", "2d", 0.5, 0, 0.5]], "relaxed_in": "r²SCAN", "starting_structure": "a calculated one from the Materials Project"}, "ground_state": {"method": "r²SCAN", "program": "our DFT code", "energy_above_hull_meV_per_atom": 12}, "notes_on_the_results": {"notes": ["By their coarse meshes of k-points, the list's energies can be several meV off.", "Spins are parallel out to 4.10 Å, and opposed in all of the Co1–Co2 pairs at 5.72 Å and in none at 6.19 Å. The spins form alternating (100) layers, 4.6 Å apart.", "This is the lowest state found from 19 collinear starts. The list's distances and energies, per Co, are from rougher runs with fewer k-points, on the structure relaxed from parallel spins. With the two compared states relaxed and with the full k-points, this state lies 10.3 meV per Co below the state that parallel spins led to. Some spins of a parallel start turned over by themselves, so there is no relaxed parallel state to compare with. The list leaves out further states, from −2.6 up."]}}